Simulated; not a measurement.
{"formula": "Sc6Ru5As", "space_group": "Immm", "property": "relaxed structure and formation energy", "method": {"name": "r²SCAN", "program": "dft", "known_error": "On alloys and other crystals with few anions or none in our tests, it missed measured formation enthalpies by 0.05 eV per atom and volumes by 1.5% on average. Its competing phases and elements may have used any of our builds. Put on one zero, their energies agreed within 0.13 meV per atom in nine of ten, but about one magnetic run in fifty ended in another state."}, "notes": ["A learned potential took the relaxation's first steps, and DFT finished it. No distortion of lower symmetry was looked for, except any that an order of spins or orbitals brings, so the crystal may be unstable against one.", "The hull is built from a list of measured and predicted phases of these elements, in the same method. Most of those were relaxed by a learned potential and then loosely by DFT, which in a few left the potential's cell as it was.", "In our tests the cohesive energies of 22 transition metals missed by 0.4 eV per atom on average, and a compound carries its elements' errors in proportion.", "The states at the Fermi level are averaged over about 0.1 eV.", "A label such as Sc1 counts that element's sites, in the structure's order.", "The formation energy is relative to hcp Sc (ferromagnetic in r²SCAN, unlike the real metal; the moments lower that metal by about 40 meV per Sc atom), hcp Ru and black As (not its usual form).", "Our list of phases has no other structure of this formula, so none was compared."], "values": {"formation_energy_eV_per_atom": -0.696, "energy_above_hull_meV_per_atom": 35, "cohesive_energy_eV_per_atom": 5.57, "band_gap_eV": 0.0, "states_at_fermi_level_per_eV_per_atom": 0.32, "unenhanced_sommerfeld_coefficient_mJ_per_K2_per_mol_of_atoms": 0.74, "density_g_per_cm3": 7.07, "volume_Å3_per_atom": 16.63, "magnetic_order": "none", "dimensions_of_bonding": 3, "is_polar": false, "nearest_neighbours_Å": {"Sc–Ru": 2.73, "Sc–As": 2.84}, "neighbours": {"Sc1": "6 Ru (2 at 2.73, 2 at 2.74 and 2 at 2.82 Å), 2 As at 2.84 Å and 6 Sc (1 at 3.07, 4 at 3.23 and 1 at 3.47 Å)", "Sc2": "7 Ru at 2.74 to 2.81 Å, 1 As at 2.86 Å and 6 Sc at 3.11 to 3.37 Å", "Ru1": "8 Sc (4 at 2.73 and 4 at 2.80 Å), 4 Ru at 3.19 Å and 2 As at 3.27 Å", "Ru2": "8 Sc (2 at 2.74 and 6 at 2.76 Å) and 6 Ru (2 at 3.19, 2 at 3.21 and 2 at 3.27 Å)", "Ru3": "8 Sc (2 at 2.74, 4 at 2.81 and 2 at 2.82 Å), 2 As at 3.16 Å and 4 Ru (2 at 3.21 and 2 at 3.27 Å)", "As": "8 Sc (4 at 2.84 and 4 at 2.86 Å) and 6 Ru (4 at 3.16 and 2 at 3.27 Å) [AsSc₈ cube]"}, "lowest_mixture_of_other_formulas": [{"formula": "ScRu", "space_group": "Pm-3m", "share_of_atoms": 0.833, "formation_energy_eV_per_atom": -0.559, "structure_is_from": "the Materials Project"}, {"formula": "ScAs", "space_group": "Fm-3m", "share_of_atoms": 0.167, "formation_energy_eV_per_atom": -1.593, "structure_is_from": "the Materials Project"}], "energy_above_that_mixture_meV_per_atom": 35}, "structure": {"cell": {"a": 4.506, "b": 6.546, "c": 13.53}, "sites": [["Sc", "4g", 0, 0.2348, 0], ["Sc", "8l", 0, 0.2574, 0.3293], ["Ru", "2b", 0, 0.5, 0.5], ["Ru", "4i", 0, 0, 0.1674], ["Ru", "4j", 0.5, 0, 0.3361], ["As", "2c", 0.5, 0.5, 0]], "relaxed_in": "r²SCAN", "before_relaxation": {"source": "a calculated one from the Alexandria database", "space_group": "Immm", "cell": {"a": 4.522, "b": 6.57, "c": 13.614}, "sites": [["Sc", "4g", 0, 0.2358, 0], ["Sc", "8l", 0, 0.2569, 0.3297], ["Ru", "2b", 0, 0.5, 0.5], ["Ru", "4i", 0, 0, 0.1674], ["Ru", "4j", 0.5, 0, 0.336], ["As", "2c", 0.5, 0.5, 0]]}}, "notes_on_the_results": {"notes": ["No lower state came from starting with parallel spins."]}, "run_times": {"relaxation_and_ground_state": ["The learned potential PET-MAD, first guess at the structure, which DFT may not use (12 atoms): 12 s on 4 vCPUs (Intel Xeon).", "r²SCAN single point, 4 runs (12 atoms): from 12 s (160 k-points, light settings) to 26 s (160 k-points, spin-polarised, light settings) on 4 vCPUs (AMD EPYC), summing to 80 s.", "r²SCAN single point (12 atoms, 480 k-points): 13 s on 16 vCPUs (AMD EPYC).", "r²SCAN relaxation, 2 runs (12 atoms): 10 s (192 k-points, 5 steps) and 17 s (480 k-points, 4 steps) on 16 vCPUs (AMD EPYC).", "r²SCAN single point with band energies (12 atoms, 240 k-points, bands at 194 k-points): 15 s on 16 vCPUs (AMD EPYC).", "Together these used 21 vCPU-minutes."]}}